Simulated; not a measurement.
{"step": "Si–H → bare Si + H on a nearby anion", "site": "a dangling bond on Si, backed by two Si and one O", "place": "1.2 Å into the Si from interface 1, Si(001) under SiO₂", "stack": "SiO₂ on Si(001)", "series": ["the step X–H → bare X + H on a nearby anion (X is the site's own atom), at the dangling bonds in a stack of SiO₂ on Si(001)"], "model": "The clean cell has 258 atoms and is 12.2 × 12.2 Å in the plane. It repeats 18 Å of Si and 12 Å of amorphous SiO₂, with no vacuum. In the plane the Si has r²SCAN's lattice constant (a = 5.444 Å). The film is one small, fully bonded network of about 2.3 g/cm³, which stands in for the glass. The channel's atoms with one, two and three bonds to O number 2, 6 and 2 at interface 1, and 4, 5 and 2 at interface 2. The cell is one of 48 networks that were annealed by switching bonds under a model of springs, with six H atoms on chosen sorts of site. The learned potential PET-MAD relaxed the lowest, and r²SCAN chose among eight for a low energy, a clean gap, a small field in the channel and a usual density. The cell was aged until 47 anneals and pushes with PET-MAD proposed nothing that r²SCAN put 0.01 eV lower. r²SCAN then relaxed its atoms and its period. A real interface has many local structures, and this is only one.", "method": "Plane-wave PAW DFT in our DFT code, with waves that fade out about a cutoff of 510 eV and end at 561, the one k-point (¼, ¼, ¼) and 0.01 eV of Gaussian smearing. A model of springs sketched routes for this step, with its possible partners and the sides from which they meet. A learned potential followed those, and proposed 4 routes. The meta-GGA r²SCAN took a single point at each one's top, and relaxed the ends of each, with all atoms free in a fixed lattice. It ran a climbing-image nudged elastic band of five inner images on 2 of them, and the one with about the lowest top is given, with a preference for the named bonds and for low ends. The screened hybrid HSE06 then relaxed that route's ends and band again. The values in the double range-separated hybrid HISS are single points on HSE06's structures. The values in the GGA RPBE are single points on r²SCAN's structures. The periodic images of each stage's fitted dipole are removed by this study's own model of layered dielectrics. Every functional's start, top and end were solved with a search for lower electronic states. This is one step at one site of one model, and another mechanism can be lower. The energies have no vibrations, tunnelling or temperature.", "known_errors": "Against 10 measured activation energies of H₂'s reaction with dangling bonds and of the H's loss, with zero-point terms, HSE06 was 0.35 eV off on average (16% of their size). That missed our marks, but beat predicting no change between like cases. The others' mean misses were: HISS 0.36 eV (17%), r²SCAN 0.39 eV (18%). At the Si and Ge of a channel, its barriers counted from H₂ in the gas were on average 0.33 eV too low (21%), and its energies to free an H atom 0.48 eV too high (18%). Some of the measured barriers count from H₂ dissolved in the oxide, which could move that first error by 0.1 eV (6%) either way. Those are all in Si, SiGe, SiC or SiO₂, and no other material's, passivant's or step's energy was checked. In 162 cases drawn at random, a wider search from another seed found a top over 0.1 eV lower in r²SCAN for 11, by up to 1.05 eV (65% of its barrier). In 124 cases, VASP's r²SCAN barrier on the same structures differed by 0.01 eV on average (0.9%).", "notes": ["In r²SCAN another route's end, with the products placed otherwise, lies 0.52 eV under this one's, so the barrier from there is that much higher."], "conventions": "The reaction energy is the end's less the start's. Each is this route's own local minimum, with the reactants or the products side by side, and their lowest form can lie well under it. Atoms keep their numbers in the clean stack, but for added ones and the site's own H, which follow those, and z runs across the layers. Each near atom is given in one periodic image, so a bond may cross the cell's edge. An IAO charge is an atom's charge in our DFT code's intrinsic atomic orbitals.", "bonds_in_HSE06": {"broken": ["Si128–H259"], "formed": ["O216–H259"]}, "barrier_eV": {"HSE06": 3.08, "HISS": 3.42, "r²SCAN": 2.99, "RPBE": 2.61}, "reverse_barrier_eV": {"HSE06": 0.4, "HISS": 0.52, "r²SCAN": 0.3, "RPBE": 0.16}, "reaction_energy_eV": {"HSE06": 2.68, "HISS": 2.9, "r²SCAN": 2.69, "RPBE": 2.45}, "agreement_of_the_functionals": {"spread_of_the_barrier": "0.81 eV, or 26% of HSE06's barrier", "all_give_the_reaction_energy_one_sign": true}, "paths": {"HSE06": {"distance_along_it_angstrom": [0.0, 0.57, 1.1, 1.66, 2.22, 2.69, 3.28], "uncorrected_energy_eV": [0.0, 0.07, 0.43, 1.69, 3.08, 2.76, 2.69], "lengths_angstrom": {"Si128–H259": [1.49, 1.49, 1.53, 1.83, 2.36, 2.82, 3.07], "O216–H259": [3.13, 2.89, 2.5, 1.93, 1.27, 1.01, 0.99]}}, "r²SCAN": {"distance_along_it_angstrom": [0.0, 0.49, 1.05, 1.6, 2.19, 2.66, 3.16], "uncorrected_energy_eV": [0.0, 0.05, 0.4, 1.61, 2.99, 2.75, 2.7], "lengths_angstrom": {"Si128–H259": [1.49, 1.49, 1.53, 1.83, 2.4, 2.85, 3.06], "O216–H259": [3.1, 2.91, 2.5, 1.95, 1.26, 1.01, 0.99]}}}, "hydrogen's_vibrations_in_r²SCAN": {"moving_atoms_with_all_others_held": ["H259"], "harmonic_modes_per_cm": {"start": [646, 734, 2148], "top": ["1366i", 880, 1161], "end": [579, 1108, 3099]}, "zero_point_energy_to_add_eV": {"barrier": {"H": -0.092, "D": -0.065}, "reverse_barrier": {"H": -0.17, "D": -0.12}, "reaction_energy": {"H": 0.078, "D": 0.055}}}, "rates": {"about": "Estimates as (kT/h) exp(−barrier/kT), with any zero-point term above, and with no entropy or tunnelling. They are for atoms that already lie as at that end, so the supply of a reactant isn't in them. A barrier under 0.15 eV has none, nor has a path with no top between its ends, or an end that is held or that lies over a dip. The isotope ratio is from the harmonic partition functions of the modes above. An error of 0.1 eV is a factor of 18 at 125 °C, and of 6 at 400 °C.", "forward at 125 °C": {"log10_per_second": {"HSE06": -24.9, "HISS": -29.2, "r²SCAN": -23.8, "RPBE": -19.0}, "spread_in_decades": 10.2, "rate_over_that_with_D_for_every_moving_H": 2.4}, "forward at 400 °C": {"log10_per_second": {"HSE06": -9.2, "HISS": -11.8, "r²SCAN": -8.5, "RPBE": -5.7}, "spread_in_decades": 6.1, "rate_over_that_with_D_for_every_moving_H": 1.8}, "reverse at 125 °C": {"log10_per_second": {"HSE06": 10.0, "HISS": 8.5}, "spread_in_decades": 1.5, "rate_over_that_with_D_for_every_moving_H": 4.5}, "reverse at 400 °C": {"log10_per_second": {"HSE06": 11.4, "HISS": 10.5}, "spread_in_decades": 0.9, "rate_over_that_with_D_for_every_moving_H": 2.5}}, "electrons_in_HSE06": {"gap of Si, eV": 1.13, "start": {"iao_charges": {"H259": -0.1, "Si128": 0.69, "O216": -0.91}}, "top": {"iao_charges": {"H259": 0.24, "Si128": 0.31, "O216": -0.79}, "localised orbitals over the valence edge of Si": [{"eV": -0.44, "spin": "both", "filling": 1.0, "largest_shares": {"Si128": 0.11, "H259": 0.09, "Si112": 0.04, "Si117": 0.04}}]}, "end": {"iao_charges": {"H259": 0.42, "Si128": 0.17, "O216": -0.75}, "localised orbitals over the valence edge of Si": [{"eV": 0.2, "spin": "both", "filling": 1.0, "largest_shares": {"Si128": 0.37, "Si117": 0.09, "H259": 0.08, "Si112": 0.08}}]}}, "ends_in_HSE06": {"start": [{"atom": "H259", "bonds_angstrom": {"Si128": 1.486}}, {"atom": "Si128", "bonds_angstrom": {"H259": 1.486, "O181": 1.635, "Si112": 2.328, "Si117": 2.333}, "bond_angles_degrees": [104.2, 105.3, 109.2, 111.7, 112.6, 113.2]}, {"atom": "O216", "bonds_angstrom": {"Si153": 1.626, "Si129": 1.638}, "bond_angles_degrees": [124.1]}], "end": [{"atom": "H259", "bonds_angstrom": {"O216": 0.987}}, {"atom": "Si128", "bonds_angstrom": {"O181": 1.71, "Si112": 2.376, "Si117": 2.38}, "bond_angles_degrees": [95.8, 96.5, 99.9]}, {"atom": "O216", "bonds_angstrom": {"H259": 0.987, "Si153": 1.738, "Si129": 1.797}, "bond_angles_degrees": [113.5, 119.3, 122.3]}]}, "near_atoms_in_HSE06_angstrom": {"start": {"H259": [0.33, -1.49, -0.18], "O216": [-0.49, 1.49, 0.36], "Si128": [0.58, -2.37, -1.35], "Si129": [-0.82, 1.93, -1.18], "Si153": [-0.04, 2.52, 1.53], "O222": [1.05, 1.78, 2.41], "O213": [0.88, -0.76, 3.08], "O221": [-1.71, -0.17, 3.04], "Si119": [1.22, 2.09, -2.43], "Si118": [-2.56, 0.76, -2.32], "Si151": [1.83, 0.57, 3.11], "O202": [-1.41, 3.44, -0.95], "Si112": [2.37, -1.65, -2.65], "O238": [0.66, 3.84, 0.92], "O181": [1.03, -3.85, -0.83], "O203": [-1.3, 3.01, 2.38], "O256": [3.73, -0.87, 0.13], "Si162": [-0.59, -1.19, 3.6], "Si117": [-1.34, -2.73, -2.64], "O199": [-0.99, -2.66, 3.08], "Si123": [4.24, -1.53, -1.27], "Si130": [1.54, -5.34, -1.19], "Si107": [-0.72, -4.6, -3.96]}, "top, those over 0.1 Å from the start": {"H259": [0.0, 0.0, 0.0], "O216": [-0.35, 1.2, 0.21], "Si128": [0.49, -2.04, -1.08], "Si129": [-0.8, 1.87, -1.34], "Si153": [-0.02, 2.37, 1.44], "O222": [1.03, 1.65, 2.38], "O202": [-1.38, 3.33, -0.89], "Si112": [2.29, -1.63, -2.58], "O238": [0.68, 3.67, 0.81], "O181": [0.95, -3.64, -0.64], "O203": [-1.34, 2.83, 2.2], "Si117": [-1.26, -2.66, -2.57], "Si130": [1.43, -5.15, -1.07]}, "end, those over 0.1 Å from the start": {"H259": [-0.19, 0.48, 0.38], "Si128": [0.51, -2.14, -1.06], "Si129": [-0.83, 1.93, -1.37], "O222": [1.02, 1.69, 2.37], "Si112": [2.27, -1.68, -2.59], "O181": [0.98, -3.75, -0.72], "Si117": [-1.23, -2.69, -2.59], "Si130": [1.49, -5.22, -1.14]}}, "other_routes_in_r²SCAN": ["Its end relaxed to the start's bonds, or most of the way.", "Its top lies 0.19 eV over the given one's."], "run_times": ["r²SCAN relaxation in our DFT code (258 atoms): 66 s on 16 vCPUs (AMD EPYC).", "r²SCAN single point with a search for lower states in our DFT code, 4 runs (258 atoms): 119 to 351 s each on 16 vCPUs (AMD EPYC, Intel Xeon).", "sketches of the reaction's routes from a model of springs: 5 s on 2 vCPUs (AMD EPYC).", "searches for saddles and their ends with a learned potential, and not DFT (258 atoms): 12 s on one shared H100.", "r²SCAN single point in our DFT code, 4 runs (258 atoms): 39 to 67 s each on 16 vCPUs (AMD EPYC, Intel Xeon).", "r²SCAN relaxation of a reaction's end in our DFT code, 8 runs (258 atoms): 59 to 269 s each on 16 vCPUs (AMD EPYC, Intel Xeon).", "r²SCAN elastic band in our DFT code, 2 runs (258 atoms): 629 to 1,862 s each on 16 vCPUs (AMD EPYC, Intel Xeon).", "HSE06 relaxation in our DFT code (258 atoms): 20 s on one H100.", "HSE06 single point with a search for lower states in our DFT code (258 atoms): 34 s on one H200.", "HSE06 relaxation of a reaction's end in our DFT code, 2 runs (258 atoms): 315 to 372 s each on 16 vCPUs (AMD EPYC 9755, Intel Xeon).", "HSE06 elastic band in our DFT code (258 atoms): 2,647 s on 32 vCPUs (Intel Xeon).", "HSE06 single point with a search for lower states in our DFT code, 3 runs (258 atoms): 559 to 1,245 s each on 32 vCPUs (AMD EPYC, Intel Xeon).", "HISS single point with a search for lower states in our DFT code, 3 runs (258 atoms): 810 to 1,281 s each on 32 vCPUs (Intel Xeon).", "HISS single point with a search for lower states in our DFT code (258 atoms): 60 s on one H200.", "RPBE single point with a search for lower states in our DFT code, 4 runs (258 atoms): 65 to 162 s each on 16 vCPUs (AMD EPYC, Intel Xeon).", "r²SCAN displacements of hydrogen in our DFT code, 3 runs (258 atoms): 256 to 509 s each on 16 vCPUs (AMD EPYC, Intel Xeon)."]}